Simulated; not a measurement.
{"formula": "HfZr2Co", "space_group": "Cmcm", "property": "orbital make-up of the electronic states", "method": {"name": "r²SCAN, with Löwdin's projections of the states", "program": "our DFT code", "known_error": "In our tests on 61 crystals, our DFT code and VASP agreed within 0.05 eV on a centre and 1 point on a share nine times in ten, but another choice of orbitals often changes a share by 10 to 60% of itself, and typically moves a centre by 0.1 eV, or by 0.3 for an early metal's d and 0.7 for a metal's p."}, "notes": ["Our DFT code projects the states on free atoms' orbitals, made orthogonal by Löwdin's method, and our own script averages over energy, so counts and shares are approximate.", "A shell's centre is the mean energy of the middle 80% of its filled states, over all its element's atoms, and its marks are the means around their 10% and 90% points. Its count includes its share of the bonds, so a formally empty shell has one too.", "Energies are from the Fermi level, and states are counted down to −12 eV, or −17 for Hf 5d and Zr 4d. A shell may have gaps between its marks, so its centre is a mean and needn't be a level. Weight in a distant band can pull a mark far out, and the centre too.", "Densities of states are of both spins, and are converged to about 5%, except beside narrow peaks and in dips. Those at the Fermi level are averaged over about 0.1 eV, so beside a steep edge they take in its tail.", "The rest of the states lies in shells that aren't named, such as most elements' outer s, or in no orbital, as between the atoms. Most metals' empty p shells aren't projected on, so their neighbours' counts and shares take in part of that weight.", "These states are calculated without spin–orbit coupling, which would split Hf 5d.", "The remaining notes are on the crystal's structure and ground state.", "r²SCAN puts the magnetic metals Cr, Fe and Co too low in energy beside many of their compounds, so one that has been made can seem unstable, most of all where that element is among its competing phases.", "r²SCAN can give a metal moments that are too large, or that the real one lacks, and can choose the wrong order."], "values": {"filled_shells": {"Hf 5d": {"electrons_per_atom": 3.0, "centre_eV": -1.71, "lower_mark_eV": -3.4, "upper_mark_eV": -0.4}, "Zr 4d": {"electrons_per_atom": 3.2, "centre_eV": -1.65, "lower_mark_eV": -3.4, "upper_mark_eV": -0.4}, "Co 3d": {"electrons_per_atom": 7.8, "centre_eV": -2.18, "lower_mark_eV": -3.2, "upper_mark_eV": -1.0}}, "states_at_the_fermi_level_per_eV_per_atom": 0.79, "mean_states_per_eV_per_atom_in_ranges_from_the_fermi_level": {"−1.5 to 0 eV": 1.13, "−0.3 to 0 eV": 0.8, "0 to 0.3 eV": 0.95, "0 to 1.5 eV": 0.92}, "shares_at_the_fermi_level_percent": {"Zr 4d": 43, "Hf 5d": 26, "Co 3d": 12, "the rest": 19}, "states_at_the_fermi_level_per_eV_per_atom_of_its_element": {"Hf 5d": 0.83, "Zr 4d": 0.68, "Co 3d": 0.39}}, "structure": {"cell": {"a": 3.18, "b": 10.717, "c": 9.222}, "sites": [["Hf", "4c", 0, 0.0826, 0.25], ["Zr", "8f", 0, 0.368, 0.0554], ["Co", "4c", 0, 0.7737, 0.25]], "relaxed_in": "r²SCAN", "starting_structure": "a calculated one from the Alexandria database"}, "ground_state": {"method": "r²SCAN", "program": "our DFT code", "energy_above_hull_meV_per_atom": 61, "magnetic_order": "antiferromagnetic"}, "notes_on_the_results": {"notes": ["Within 1.5 eV of the Fermi level the density of states, per eV and atom and averaged over about 0.1 eV, is highest (1.49) at the lower end of that range. Within 1.5 eV of the Fermi level it is lowest (0.72) at −0.05 eV."]}, "run_times": {"this_property": ["Our DFT code, r²SCAN single point with density of states (16 atoms, 176 k-points, 882-point k-mesh for the density of states, spin-polarised): 3.2 min on 16 vCPUs (Intel Xeon)."]}}